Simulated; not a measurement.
{"material": "amorphous Ti₀.₅Zr₀.₅O₁.₇₁N₀.₁₉ on 4H-SiC", "family": "amorphous insulators on GaN and silicon carbide", "design": {"channel": "4H-SiC", "host": "Zr", "guest": "Ti", "share": 0.5, "nitrogen": 0.1}, "what": "one periodic stack of amorphous Ti₀.₅Zr₀.₅O₁.₇₁N₀.₁₉ and 4H-SiC(0001), with two interfaces", "formula": "Ti17Zr17C120H24N8O68Si120", "method": "Quenched from the melt with the learned potential PET-MAD, and partly relaxed in r²SCAN with the channel's inner planes held. The barriers use this stack's line-up, HSE06 edges for the channel, and dielectric-dependent PBE0 edges for the vibrating glass. The channel is two mirrored halves, whose backs are capped with hydrogen and face each other across a gap.", "check_against_measurements": {"summary": "Barriers for holes were compared with 18 photoemission values from three groups, mostly of simple oxides on GaN. A change of insulator within one group's values was 0.63 eV off, against 1.03 eV for predicting no change, but among the metal oxides alone it was hardly better than predicting no change. Barriers for electrons failed the same check (1.6 eV off, no better than no change), and oxynitrides, the interface's own dipole and the other properties are unchecked.", "properties": {"barrier for holes": {"bar": "missed, with an error in a change of 0.63 eV, where 0.5 was allowed and predicting no change gives 1.03", "least_change_taken_as_resolved": "0.65 eV"}}, "failed": {"barrier for electrons": "an error in a change of 1.63 eV, against a bar of 0.50 and 1.60 for predicting no change"}}, "known_limit": "Against 12 measured cases on GaN and SiC, ten of this method's conduction edges were within about 0.8 eV, as often high as low. MgO's was about 3 eV too low, and that of an oxide of Al and Ti 1.5 eV too high. So a change in the barrier for electrons between insulators was no better than predicting none.", "caveats": ["By our own rule, a cell is partly crystallised if its cations' strongest Bragg peak is over half a perfect crystal's. Glassy ones have 0.15 to 0.4 of it, and some lie between.", "The hybrid's gaps of these glasses can miss those of real films by about 2 eV either way. Silica's is 9.9 eV against a measured 8.9 (Afanas'ev and Stesmans, 2000), and MgO's barriers on GaN are 2.3 eV for holes and 0.1 for electrons, against a measured 1.2 and 2.8 (Supardan and colleagues, 2019)."], "quench_ps": 13.8, "partly_crystallised": false, "strongest_bragg_peak_of_the_cations": 0.24, "barriers_ev": {"electrons": -0.658, "holes": 1.759}, "r2scan_gap_at_one_k_point_ev": 1.612, "largest_force_left_ev_angstrom": 0.204, "structure_from_learned_potential": {"lattice_angstrom": [[9.228, 5.328, 0.0], [-9.228, 5.328, 0.0], [0.0, 0.0, 43.424]], "sites_fractional": [["Si", 0.0041, 0.5037, 0.6308], ["Si", 0.1725, 0.8367, 0.6324], ["Si", 0.0024, 0.0039, 0.6325], ["Si", 0.1663, 0.3367, 0.6326], ["Si", 0.3394, 0.6707, 0.6321], ["Si", 0.3329, 0.1717, 0.632], ["Si", 0.5044, 0.5021, 0.6296], ["Si", 0.6636, 0.8323, 0.6312], ["Si", 0.5026, 0.0045, 0.6318], ["Si", 0.6681, 0.3335, 0.6309], ["Si", 0.8364, 0.6752, 0.632], ["Si", 0.8366, 0.171, 0.6313], ["C", 0.1712, 0.6699, 0.617], ["C", 0.335, 0.0056, 0.6175], ["C", 0.1667, 0.1706, 0.6176], ["C", 0.335, 0.5013, 0.6176], ["C", 0.5011, 0.8368, 0.6163], ["C", 0.5014, 0.3339, 0.6166], ["C", 0.669, 0.6691, 0.6159], ["C", 0.8343, 0.001, 0.618], ["C", 0.6699, 0.1695, 0.6163], ["C", 0.835, 0.5047, 0.6183], ["C", 0.0051, 0.8384, 0.6177], ["C", 0.0025, 0.3363, 0.6165], ["Si", 0.1678, 0.6675, 0.5735], ["Si", 0.3334, 0.001, 0.5737], ["Si", 0.1664, 0.1671, 0.5736], ["Si", 0.3331, 0.5002, 0.5736], ["Si", 0.4999, 0.8339, 0.5733], ["Si", 0.5, 0.3328, 0.5731], ["Si", 0.6672, 0.6672, 0.5729], ["Si", 0.8334, 0.0001, 0.5738], ["Si", 0.6671, 0.1669, 0.5732], ["Si", 0.8335, 0.5009, 0.5737], ["Si", 0.0011, 0.8344, 0.5737], ["Si", 0.0006, 0.3338, 0.5732], ["C", 0.1667, 0.5, 0.5587], ["C", 0.3333, 0.8333, 0.5587], ["C", 0.1667, 1.0, 0.5587], ["C", 0.3333, 0.3333, 0.5587], ["C", 0.5, 0.6667, 0.5587], ["C", 0.5, 0.1667, 0.5587], ["C", 0.6667, 0.5, 0.5587], ["C", 0.8333, 0.8333, 0.5587], ["C", 0.6667, 1.0, 0.5587], ["C", 0.8333, 0.3333, 0.5587], ["C", 0.0, 0.6667, 0.5587], ["C", 0.0, 0.1667, 0.5587], ["Si", 0.1667, 0.5, 0.5151], ["Si", 0.3333, 0.8333, 0.5151], ["Si", 0.1667, 1.0, 0.5151], ["Si", 0.3333, 0.3333, 0.5151], ["Si", 0.5, 0.6667, 0.5151], ["Si", 0.5, 0.1667, 0.5151], ["Si", 0.6667, 0.5, 0.5151], ["Si", 0.8333, 0.8333, 0.5151], ["Si", 0.6667, 1.0, 0.5151], ["Si", 0.8333, 0.3333, 0.5151], ["Si", 0.0, 0.6667, 0.5151], ["Si", 0.0, 0.1667, 0.5151], ["C", 0.1667, 0.6667, 0.5006], ["C", 0.3333, 0.0, 0.5006], ["C", 0.1667, 0.1667, 0.5006], ["C", 0.3333, 0.5, 0.5006], ["C", 0.5, 0.8333, 0.5006], ["C", 0.5, 0.3333, 0.5006], ["C", 0.6667, 0.6667, 0.5006], ["C", 0.8333, 0.0, 0.5006], ["C", 0.6667, 0.1667, 0.5006], ["C", 0.8333, 0.5, 0.5006], ["C", 0.0, 0.8333, 0.5006], ["C", 0.0, 0.3333, 0.5006], ["Si", 0.1667, 0.6667, 0.4571], ["Si", 0.3333, 0.0, 0.4571], ["Si", 0.1667, 0.1667, 0.4571], ["Si", 0.3333, 0.5, 0.4571], ["Si", 0.5, 0.8333, 0.4571], ["Si", 0.5, 0.3333, 0.4571], ["Si", 0.6667, 0.6667, 0.4571], ["Si", 0.8333, 0.0, 0.4571], ["Si", 0.6667, 0.1667, 0.4571], ["Si", 0.8333, 0.5, 0.4571], ["Si", 0.0, 0.8333, 0.4571], ["Si", 0.0, 0.3333, 0.4571], ["C", 1.0, 0.5, 0.4428], ["C", 0.1667, 0.8333, 0.4428], ["C", 0.0, 0.0, 0.4428], ["C", 0.1667, 0.3333, 0.4428], ["C", 0.3333, 0.6667, 0.4428], ["C", 0.3333, 0.1667, 0.4428], ["C", 0.5, 0.5, 0.4428], ["C", 0.6667, 0.8333, 0.4428], ["C", 0.5, 1.0, 0.4428], ["C", 0.6667, 0.3333, 0.4428], ["C", 0.8333, 0.6667, 0.4428], ["C", 0.8333, 0.1667, 0.4428], ["Si", 1.0, 0.5, 0.3992], ["Si", 0.1667, 0.8333, 0.3992], ["Si", 0.0, 0.0, 0.3992], ["Si", 0.1667, 0.3333, 0.3992], ["Si", 0.3333, 0.6667, 0.3992], ["Si", 0.3333, 0.1667, 0.3992], ["Si", 0.5, 0.5, 0.3992], ["Si", 0.6667, 0.8333, 0.3992], ["Si", 0.5, 1.0, 0.3992], ["Si", 0.6667, 0.3333, 0.3992], ["Si", 0.8333, 0.6667, 0.3992], ["Si", 0.8333, 0.1667, 0.3992], ["C", 0.1667, 0.6667, 0.3846], ["C", 0.3333, 0.0, 0.3846], ["C", 0.1667, 0.1667, 0.3846], ["C", 0.3333, 0.5, 0.3846], ["C", 0.5, 0.8333, 0.3846], ["C", 0.5, 0.3333, 0.3846], ["C", 0.6667, 0.6667, 0.3846], ["C", 0.8333, 0.0, 0.3846], ["C", 0.6667, 0.1667, 0.3846], ["C", 0.8333, 0.5, 0.3846], ["C", 0.0, 0.8333, 0.3846], ["C", 0.0, 0.3333, 0.3846], ["H", 0.1667, 0.6667, 0.36], ["H", 0.3333, 0.0, 0.36], ["H", 0.1667, 0.1667, 0.36], ["H", 0.3333, 0.5, 0.36], ["H", 0.5, 0.8333, 0.36], ["H", 0.5, 0.3333, 0.36], ["H", 0.6667, 0.6667, 0.36], ["H", 0.8333, 0.0, 0.36], ["H", 0.6667, 0.1667, 0.36], ["H", 0.8333, 0.5, 0.36], ["H", 0.0, 0.8333, 0.36], ["H", 0.0, 0.3333, 0.36], ["Si", 0.0018, 0.5046, 0.9992], ["Si", 0.1667, 0.8388, 0.9999], ["Si", 0.9981, 0.004, 0.9988], ["Si", 0.1681, 0.3397, 0.9987], ["Si", 0.3322, 0.6727, 0.0001], ["Si", 0.3319, 0.1699, 0.9994], ["Si", 0.4999, 0.5064, 0.9989], ["Si", 0.6664, 0.8401, 0.9999], ["Si", 0.4993, 0.0097, 0.0005], ["Si", 0.6657, 0.3382, 0.0005], ["Si", 0.8322, 0.67, 0.9988], ["Si", 0.8338, 0.1759, 0.998], ["C", 0.1663, 0.6713, 0.0143], ["C", 0.3322, 0.0046, 0.015], ["C", 0.1656, 0.1709, 0.0134], ["C", 0.3339, 0.5063, 0.014], ["C", 0.4984, 0.8395, 0.0141], ["C", 0.4982, 0.3383, 0.0138], ["C", 0.6669, 0.6718, 0.0137], ["C", 0.8333, 0.007, 0.0134], ["C", 0.667, 0.1717, 0.0146], ["C", 0.8347, 0.5048, 0.0138], ["C", 0.9986, 0.837, 0.0136], ["C", 0.0011, 0.3382, 0.0141], ["Si", 0.1665, 0.6671, 0.0578], ["Si", 0.3332, 0.0008, 0.0581], ["Si", 0.1663, 0.1674, 0.0573], ["Si", 0.3333, 0.501, 0.0576], ["Si", 0.4995, 0.8343, 0.0578], ["Si", 0.4994, 0.3341, 0.0576], ["Si", 0.6668, 0.6674, 0.0575], ["Si", 0.8336, 0.0016, 0.0573], ["Si", 0.667, 0.1673, 0.0579], ["Si", 0.8339, 0.5009, 0.0576], ["Si", 0.9996, 0.8339, 0.0575], ["Si", 0.0001, 0.334, 0.0575], ["C", 0.1667, 0.5, 0.0724], ["C", 0.3333, 0.8333, 0.0724], ["C", 0.1667, 1.0, 0.0724], ["C", 0.3333, 0.3333, 0.0724], ["C", 0.5, 0.6667, 0.0724], ["C", 0.5, 0.1667, 0.0724], ["C", 0.6667, 0.5, 0.0724], ["C", 0.8333, 0.8333, 0.0724], ["C", 0.6667, 1.0, 0.0724], ["C", 0.8333, 0.3333, 0.0724], ["C", 0.0, 0.6667, 0.0724], ["C", 0.0, 0.1667, 0.0724], ["Si", 0.1667, 0.5, 0.116], ["Si", 0.3333, 0.8333, 0.116], ["Si", 0.1667, 1.0, 0.116], ["Si", 0.3333, 0.3333, 0.116], ["Si", 0.5, 0.6667, 0.116], ["Si", 0.5, 0.1667, 0.116], ["Si", 0.6667, 0.5, 0.116], ["Si", 0.8333, 0.8333, 0.116], ["Si", 0.6667, 1.0, 0.116], ["Si", 0.8333, 0.3333, 0.116], ["Si", 0.0, 0.6667, 0.116], ["Si", 0.0, 0.1667, 0.116], ["C", 0.1667, 0.6667, 0.1305], ["C", 0.3333, 0.0, 0.1305], ["C", 0.1667, 0.1667, 0.1305], ["C", 0.3333, 0.5, 0.1305], ["C", 0.5, 0.8333, 0.1305], ["C", 0.5, 0.3333, 0.1305], ["C", 0.6667, 0.6667, 0.1305], ["C", 0.8333, 0.0, 0.1305], ["C", 0.6667, 0.1667, 0.1305], ["C", 0.8333, 0.5, 0.1305], ["C", 0.0, 0.8333, 0.1305], ["C", 0.0, 0.3333, 0.1305], ["Si", 0.1667, 0.6667, 0.174], ["Si", 0.3333, 0.0, 0.174], ["Si", 0.1667, 0.1667, 0.174], ["Si", 0.3333, 0.5, 0.174], ["Si", 0.5, 0.8333, 0.174], ["Si", 0.5, 0.3333, 0.174], ["Si", 0.6667, 0.6667, 0.174], ["Si", 0.8333, 0.0, 0.174], ["Si", 0.6667, 0.1667, 0.174], ["Si", 0.8333, 0.5, 0.174], ["Si", 0.0, 0.8333, 0.174], ["Si", 0.0, 0.3333, 0.174], ["C", 1.0, 0.5, 0.1883], ["C", 0.1667, 0.8333, 0.1883], ["C", 0.0, 0.0, 0.1883], ["C", 0.1667, 0.3333, 0.1883], ["C", 0.3333, 0.6667, 0.1883], ["C", 0.3333, 0.1667, 0.1883], ["C", 0.5, 0.5, 0.1883], ["C", 0.6667, 0.8333, 0.1883], ["C", 0.5, 1.0, 0.1883], ["C", 0.6667, 0.3333, 0.1883], ["C", 0.8333, 0.6667, 0.1883], ["C", 0.8333, 0.1667, 0.1883], ["Si", 1.0, 0.5, 0.2319], ["Si", 0.1667, 0.8333, 0.2319], ["Si", 0.0, 0.0, 0.2319], ["Si", 0.1667, 0.3333, 0.2319], ["Si", 0.3333, 0.6667, 0.2319], ["Si", 0.3333, 0.1667, 0.2319], ["Si", 0.5, 0.5, 0.2319], ["Si", 0.6667, 0.8333, 0.2319], ["Si", 0.5, 1.0, 0.2319], ["Si", 0.6667, 0.3333, 0.2319], ["Si", 0.8333, 0.6667, 0.2319], ["Si", 0.8333, 0.1667, 0.2319], ["C", 0.1667, 0.6667, 0.2465], ["C", 0.3333, 0.0, 0.2465], ["C", 0.1667, 0.1667, 0.2465], ["C", 0.3333, 0.5, 0.2465], ["C", 0.5, 0.8333, 0.2465], ["C", 0.5, 0.3333, 0.2465], ["C", 0.6667, 0.6667, 0.2465], ["C", 0.8333, 0.0, 0.2465], ["C", 0.6667, 0.1667, 0.2465], ["C", 0.8333, 0.5, 0.2465], ["C", 0.0, 0.8333, 0.2465], ["C", 0.0, 0.3333, 0.2465], ["H", 0.1667, 0.6667, 0.2711], ["H", 0.3333, 0.0, 0.2711], ["H", 0.1667, 0.1667, 0.2711], ["H", 0.3333, 0.5, 0.2711], ["H", 0.5, 0.8333, 0.2711], ["H", 0.5, 0.3333, 0.2711], ["H", 0.6667, 0.6667, 0.2711], ["H", 0.8333, 0.0, 0.2711], ["H", 0.6667, 0.1667, 0.2711], ["H", 0.8333, 0.5, 0.2711], ["H", 0.0, 0.8333, 0.2711], ["H", 0.0, 0.3333, 0.2711], ["Ti", 0.6387, 0.6575, 0.8076], ["O", 0.8408, 0.704, 0.6694], ["O", 0.8798, 0.4514, 0.8412], ["O", 0.1887, 0.8355, 0.6699], ["O", 0.6366, 0.0303, 0.9048], ["Ti", 0.9067, 0.8431, 0.7009], ["Zr", 0.6905, 0.238, 0.9281], ["N", 0.1771, 0.8399, 0.9604], ["O", 0.546, 0.9058, 0.8486], ["O", 0.4755, 0.1564, 0.9052], ["O", 0.011, 0.6658, 0.9033], ["O", 0.5186, 0.6372, 0.8373], ["Zr", 0.1574, 0.2629, 0.8671], ["O", 0.615, 0.2639, 0.7288], ["O", 0.612, 0.4494, 0.836], ["O", 0.4561, 0.5529, 0.7814], ["Zr", 0.8166, 0.513, 0.748], ["O", 0.1297, 0.6644, 0.8521], ["O", 0.1529, 0.9843, 0.9059], ["O", 0.8894, 0.1292, 0.7895], ["O", 0.5409, 0.9676, 0.7832], ["O", 0.5264, 0.9841, 0.7261], ["O", 0.6574, 0.3205, 0.6692], ["O", 0.498, 0.0216, 0.9618], ["O", 0.5382, 0.2483, 0.7878], ["Ti", 0.0661, 0.4296, 0.7006], ["O", 0.3818, 0.4316, 0.7226], ["O", 0.8885, 0.3384, 0.9032], ["O", 0.1004, 0.4041, 0.8516], ["O", 0.8412, 0.1829, 0.6689], ["O", 0.0003, 0.6587, 0.7776], ["Ti", 0.0099, 0.3363, 0.9384], ["Zr", 0.05, 0.5481, 0.8086], ["Zr", 0.5618, 0.6552, 0.7019], ["O", 0.654, 0.5272, 0.7215], ["Ti", 0.6475, 0.9196, 0.7518], ["O", 0.3527, 0.1945, 0.7328], ["Zr", 0.5199, 0.3551, 0.8778], ["O", 0.7872, 0.8106, 0.8333], ["O", 0.1959, 0.5898, 0.7211], ["Ti", 0.512, 0.0327, 0.8726], ["N", 0.5051, 0.007, 0.6709], ["Ti", 0.0863, 0.8477, 0.7546], ["O", 0.1622, 0.5172, 0.9104], ["O", 0.3261, 0.1518, 0.9619], ["Ti", 0.016, 0.4847, 0.8763], ["O", 0.8249, 0.6632, 0.9611], ["O", 0.274, 0.2309, 0.7916], ["Ti", 0.2153, 0.0762, 0.8193], ["Ti", 0.9025, 0.9745, 0.8072], ["Ti", 0.4002, 0.8782, 0.8144], ["N", 0.8395, 0.203, 0.9586], ["Ti", 0.6874, 0.3481, 0.8183], ["O", 0.701, 0.4148, 0.9047], ["Zr", 0.3025, 0.5896, 0.7619], ["O", 0.1039, 0.428, 0.7788], ["N", 0.2829, 0.7002, 0.7977], ["O", 0.301, 0.9803, 0.7958], ["O", 0.9016, 0.3881, 0.725], ["Ti", 0.9274, 0.2654, 0.7611], ["O", 0.3281, 0.1943, 0.6704], ["Zr", 0.6809, 0.1538, 0.6979], ["O", 0.0148, 0.501, 0.6682], ["Zr", 0.6411, 0.7688, 0.8724], ["O", 0.0186, 0.511, 0.961], ["Zr", 0.4391, 0.0677, 0.756], ["O", 0.6052, 0.2088, 0.8504], ["O", 0.654, 0.8471, 0.9627], ["N", 0.1758, 0.355, 0.9592], ["O", 0.706, 0.8346, 0.7823], ["O", 0.0851, 0.8958, 0.8448], ["Zr", 0.3408, 0.8321, 0.6977], ["O", 0.3534, 0.6749, 0.67], ["N", 0.8329, 0.8406, 0.902], ["O", 0.6221, 0.5796, 0.8887], ["O", 0.9912, 0.9979, 0.9611], ["N", 0.254, 0.8879, 0.737], ["O", 0.0448, 0.1065, 0.8349], ["O", 0.3387, 0.9529, 0.851], ["O", 0.5155, 0.4989, 0.6675], ["O", 0.751, 0.8276, 0.7215], ["Zr", 0.8039, 0.6373, 0.9163], ["O", 0.1549, 0.3329, 0.6712], ["Ti", 0.989, 0.997, 0.9193], ["O", 0.6485, 0.8084, 0.6681], ["O", 0.0594, 0.9866, 0.7261], ["Zr", 0.3466, 0.5017, 0.9308], ["O", 0.3147, 0.2088, 0.8511], ["O", 0.4928, 0.5128, 0.9612], ["O", 0.3335, 0.6812, 0.9606], ["O", 0.3428, 0.3739, 0.8957], ["Ti", 0.1703, 0.6976, 0.9337], ["Zr", 0.4458, 0.3667, 0.7683], ["O", 0.8379, 0.3733, 0.7835], ["Zr", 0.1689, 0.1849, 0.7053], ["O", 0.4801, 0.7411, 0.7337], ["Ti", 0.3018, 0.0101, 0.9337], ["O", 0.7812, 0.1, 0.736], ["O", 0.6893, 0.5285, 0.7824], ["O", 0.4809, 0.7048, 0.9061], ["O", 0.0103, 0.0121, 0.6712], ["N", 0.3185, 0.8536, 0.9101], ["O", 0.0666, 0.2748, 0.7281], ["Ti", 0.1557, 0.8333, 0.8724], ["O", 0.0298, 0.1795, 0.9041], ["Zr", 0.5102, 0.3379, 0.6991], ["Zr", 0.5169, 0.8662, 0.9348], ["O", 0.6627, 0.3368, 0.9634], ["O", 0.0354, 0.9506, 0.7873], ["O", 0.9413, 0.7153, 0.7266]]}, "structure_after_r2scan": {"lattice_angstrom": [[9.228, 5.328, 0.0], [-9.228, 5.328, 0.0], [0.0, 0.0, 43.424]], "sites_fractional": [["Si", 0.0041, 0.4995, 0.6315], ["Si", 0.1694, 0.8326, 0.632], ["Si", 0.0028, 0.9996, 0.6328], ["Si", 0.1662, 0.3317, 0.6324], ["Si", 0.3367, 0.6668, 0.6308], ["Si", 0.3333, 0.1682, 0.6319], ["Si", 0.5024, 0.4975, 0.6306], ["Si", 0.6632, 0.8306, 0.631], ["Si", 0.5012, 0.0013, 0.6316], ["Si", 0.668, 0.3294, 0.6311], ["Si", 0.8331, 0.67, 0.6322], ["Si", 0.836, 0.1671, 0.6312], ["C", 0.1687, 0.6665, 0.6168], ["C", 0.3334, 0.0018, 0.6175], ["C", 0.1667, 0.1664, 0.6176], ["C", 0.3344, 0.4975, 0.6177], ["C", 0.5005, 0.8343, 0.6161], ["C", 0.5015, 0.3313, 0.6169], ["C", 0.6666, 0.6655, 0.6164], ["C", 0.8348, 0.9982, 0.6182], ["C", 0.6693, 0.166, 0.6163], ["C", 0.8349, 0.5012, 0.6188], ["C", 0.002, 0.8334, 0.6178], ["C", 0.002, 0.3328, 0.6167], ["Si", 0.167, 0.6668, 0.5734], ["Si", 0.3332, 0.0004, 0.5736], ["Si", 0.1663, 0.1663, 0.5736], ["Si", 0.3332, 0.4993, 0.5735], ["Si", 0.5, 0.8337, 0.5731], ["Si", 0.5, 0.3325, 0.5732], ["Si", 0.6666, 0.6663, 0.5731], ["Si", 0.8336, 0.9996, 0.5738], ["Si", 0.6669, 0.1663, 0.5732], ["Si", 0.8336, 0.5004, 0.5739], ["Si", 0.0004, 0.8334, 0.5737], ["Si", 0.0006, 0.3332, 0.5733], ["C", 0.1667, 0.5, 0.5587], ["C", 0.3333, 0.8333, 0.5587], ["C", 0.1667, 1.0, 0.5587], ["C", 0.3333, 0.3333, 0.5587], ["C", 0.5, 0.6667, 0.5587], ["C", 0.5, 0.1667, 0.5587], ["C", 0.6667, 0.5, 0.5587], ["C", 0.8333, 0.8333, 0.5587], ["C", 0.6667, 1.0, 0.5587], ["C", 0.8333, 0.3333, 0.5587], ["C", 0.0, 0.6667, 0.5587], ["C", 0.0, 0.1667, 0.5587], ["Si", 0.1667, 0.5, 0.5151], ["Si", 0.3333, 0.8333, 0.5151], ["Si", 0.1667, 1.0, 0.5151], ["Si", 0.3333, 0.3333, 0.5151], ["Si", 0.5, 0.6667, 0.5151], ["Si", 0.5, 0.1667, 0.5151], ["Si", 0.6667, 0.5, 0.5151], ["Si", 0.8333, 0.8333, 0.5151], ["Si", 0.6667, 1.0, 0.5151], ["Si", 0.8333, 0.3333, 0.5151], ["Si", 0.0, 0.6667, 0.5151], ["Si", 0.0, 0.1667, 0.5151], ["C", 0.1667, 0.6667, 0.5006], ["C", 0.3333, 0.0, 0.5006], ["C", 0.1667, 0.1667, 0.5006], ["C", 0.3333, 0.5, 0.5006], ["C", 0.5, 0.8333, 0.5006], ["C", 0.5, 0.3333, 0.5006], ["C", 0.6667, 0.6667, 0.5006], ["C", 0.8333, 0.0, 0.5006], ["C", 0.6667, 0.1667, 0.5006], ["C", 0.8333, 0.5, 0.5006], ["C", 0.0, 0.8333, 0.5006], ["C", 0.0, 0.3333, 0.5006], ["Si", 0.1667, 0.6667, 0.4571], ["Si", 0.3333, 0.0, 0.4571], ["Si", 0.1667, 0.1667, 0.4571], ["Si", 0.3333, 0.5, 0.4571], ["Si", 0.5, 0.8333, 0.4571], ["Si", 0.5, 0.3333, 0.4571], ["Si", 0.6667, 0.6667, 0.4571], ["Si", 0.8333, 0.0, 0.4571], ["Si", 0.6667, 0.1667, 0.4571], ["Si", 0.8333, 0.5, 0.4571], ["Si", 0.0, 0.8333, 0.4571], ["Si", 0.0, 0.3333, 0.4571], ["C", 1.0, 0.5, 0.4428], ["C", 0.1667, 0.8333, 0.4428], ["C", 0.0, 0.0, 0.4428], ["C", 0.1667, 0.3333, 0.4428], ["C", 0.3333, 0.6667, 0.4428], ["C", 0.3333, 0.1667, 0.4428], ["C", 0.5, 0.5, 0.4428], ["C", 0.6667, 0.8333, 0.4428], ["C", 0.5, 1.0, 0.4428], ["C", 0.6667, 0.3333, 0.4428], ["C", 0.8333, 0.6667, 0.4428], ["C", 0.8333, 0.1667, 0.4428], ["Si", 1.0, 0.5, 0.3992], ["Si", 0.1667, 0.8333, 0.3992], ["Si", 0.0, 0.0, 0.3992], ["Si", 0.1667, 0.3333, 0.3992], ["Si", 0.3333, 0.6667, 0.3992], ["Si", 0.3333, 0.1667, 0.3992], ["Si", 0.5, 0.5, 0.3992], ["Si", 0.6667, 0.8333, 0.3992], ["Si", 0.5, 1.0, 0.3992], ["Si", 0.6667, 0.3333, 0.3992], ["Si", 0.8333, 0.6667, 0.3992], ["Si", 0.8333, 0.1667, 0.3992], ["C", 0.1667, 0.6667, 0.3846], ["C", 0.3333, 0.0, 0.3846], ["C", 0.1667, 0.1667, 0.3846], ["C", 0.3333, 0.5, 0.3846], ["C", 0.5, 0.8333, 0.3846], ["C", 0.5, 0.3333, 0.3846], ["C", 0.6667, 0.6667, 0.3846], ["C", 0.8333, 0.0, 0.3846], ["C", 0.6667, 0.1667, 0.3846], ["C", 0.8333, 0.5, 0.3846], ["C", 0.0, 0.8333, 0.3846], ["C", 0.0, 0.3333, 0.3846], ["H", 0.1667, 0.6667, 0.36], ["H", 0.3333, 0.0, 0.36], ["H", 0.1667, 0.1667, 0.36], ["H", 0.3333, 0.5, 0.36], ["H", 0.5, 0.8333, 0.36], ["H", 0.5, 0.3333, 0.36], ["H", 0.6667, 0.6667, 0.36], ["H", 0.8333, 0.0, 0.36], ["H", 0.6667, 0.1667, 0.36], ["H", 0.8333, 0.5, 0.36], ["H", 0.0, 0.8333, 0.36], ["H", 0.0, 0.3333, 0.36], ["Si", 0.0, 0.4989, 0.9995], ["Si", 0.1652, 0.8333, 0.0002], ["Si", 0.9965, 0.9983, 0.9992], ["Si", 0.1669, 0.3337, 0.9986], ["Si", 0.3308, 0.6665, 0.0002], ["Si", 0.3304, 0.1637, 0.9992], ["Si", 0.4983, 0.5006, 0.9988], ["Si", 0.6651, 0.8346, 0.9999], ["Si", 0.4986, 0.0041, 0.0003], ["Si", 0.6646, 0.3328, 0.0002], ["Si", 0.8309, 0.6647, 0.9987], ["Si", 0.832, 0.1695, 0.9986], ["C", 0.165, 0.666, 0.0143], ["C", 0.3318, 0.9999, 0.0148], ["C", 0.1648, 0.1658, 0.0133], ["C", 0.3328, 0.5011, 0.0139], ["C", 0.4973, 0.8345, 0.0139], ["C", 0.4971, 0.3332, 0.0134], ["C", 0.6656, 0.6669, 0.0134], ["C", 0.8319, 0.0015, 0.0136], ["C", 0.6655, 0.167, 0.0146], ["C", 0.8332, 0.4998, 0.0137], ["C", 0.9973, 0.8322, 0.0137], ["C", 0.0, 0.3334, 0.0141], ["Si", 0.1663, 0.6662, 0.0579], ["Si", 0.3331, 1.0, 0.0581], ["Si", 0.1662, 0.1666, 0.0574], ["Si", 0.3331, 0.5001, 0.0576], ["Si", 0.4992, 0.8335, 0.0578], ["Si", 0.4991, 0.3332, 0.0574], ["Si", 0.6665, 0.6665, 0.0574], ["Si", 0.8332, 0.0006, 0.0575], ["Si", 0.6666, 0.1665, 0.0579], ["Si", 0.8336, 0.5, 0.0575], ["Si", 0.9993, 0.8329, 0.0576], ["Si", 1.0, 0.3332, 0.0576], ["C", 0.1667, 0.5, 0.0724], ["C", 0.3333, 0.8333, 0.0724], ["C", 0.1667, 1.0, 0.0724], ["C", 0.3333, 0.3333, 0.0724], ["C", 0.5, 0.6667, 0.0724], ["C", 0.5, 0.1667, 0.0724], ["C", 0.6667, 0.5, 0.0724], ["C", 0.8333, 0.8333, 0.0724], ["C", 0.6667, 1.0, 0.0724], ["C", 0.8333, 0.3333, 0.0724], ["C", 0.0, 0.6667, 0.0724], ["C", 0.0, 0.1667, 0.0724], ["Si", 0.1667, 0.5, 0.116], ["Si", 0.3333, 0.8333, 0.116], ["Si", 0.1667, 1.0, 0.116], ["Si", 0.3333, 0.3333, 0.116], ["Si", 0.5, 0.6667, 0.116], ["Si", 0.5, 0.1667, 0.116], ["Si", 0.6667, 0.5, 0.116], ["Si", 0.8333, 0.8333, 0.116], ["Si", 0.6667, 1.0, 0.116], ["Si", 0.8333, 0.3333, 0.116], ["Si", 0.0, 0.6667, 0.116], ["Si", 0.0, 0.1667, 0.116], ["C", 0.1667, 0.6667, 0.1305], ["C", 0.3333, 0.0, 0.1305], ["C", 0.1667, 0.1667, 0.1305], ["C", 0.3333, 0.5, 0.1305], ["C", 0.5, 0.8333, 0.1305], ["C", 0.5, 0.3333, 0.1305], ["C", 0.6667, 0.6667, 0.1305], ["C", 0.8333, 0.0, 0.1305], ["C", 0.6667, 0.1667, 0.1305], ["C", 0.8333, 0.5, 0.1305], ["C", 0.0, 0.8333, 0.1305], ["C", 0.0, 0.3333, 0.1305], ["Si", 0.1667, 0.6667, 0.174], ["Si", 0.3333, 0.0, 0.174], ["Si", 0.1667, 0.1667, 0.174], ["Si", 0.3333, 0.5, 0.174], ["Si", 0.5, 0.8333, 0.174], ["Si", 0.5, 0.3333, 0.174], ["Si", 0.6667, 0.6667, 0.174], ["Si", 0.8333, 0.0, 0.174], ["Si", 0.6667, 0.1667, 0.174], ["Si", 0.8333, 0.5, 0.174], ["Si", 0.0, 0.8333, 0.174], ["Si", 0.0, 0.3333, 0.174], ["C", 1.0, 0.5, 0.1883], ["C", 0.1667, 0.8333, 0.1883], ["C", 0.0, 0.0, 0.1883], ["C", 0.1667, 0.3333, 0.1883], ["C", 0.3333, 0.6667, 0.1883], ["C", 0.3333, 0.1667, 0.1883], ["C", 0.5, 0.5, 0.1883], ["C", 0.6667, 0.8333, 0.1883], ["C", 0.5, 1.0, 0.1883], ["C", 0.6667, 0.3333, 0.1883], ["C", 0.8333, 0.6667, 0.1883], ["C", 0.8333, 0.1667, 0.1883], ["Si", 1.0, 0.5, 0.2319], ["Si", 0.1667, 0.8333, 0.2319], ["Si", 0.0, 0.0, 0.2319], ["Si", 0.1667, 0.3333, 0.2319], ["Si", 0.3333, 0.6667, 0.2319], ["Si", 0.3333, 0.1667, 0.2319], ["Si", 0.5, 0.5, 0.2319], ["Si", 0.6667, 0.8333, 0.2319], ["Si", 0.5, 1.0, 0.2319], ["Si", 0.6667, 0.3333, 0.2319], ["Si", 0.8333, 0.6667, 0.2319], ["Si", 0.8333, 0.1667, 0.2319], ["C", 0.1667, 0.6667, 0.2465], ["C", 0.3333, 0.0, 0.2465], ["C", 0.1667, 0.1667, 0.2465], ["C", 0.3333, 0.5, 0.2465], ["C", 0.5, 0.8333, 0.2465], ["C", 0.5, 0.3333, 0.2465], ["C", 0.6667, 0.6667, 0.2465], ["C", 0.8333, 0.0, 0.2465], ["C", 0.6667, 0.1667, 0.2465], ["C", 0.8333, 0.5, 0.2465], ["C", 0.0, 0.8333, 0.2465], ["C", 0.0, 0.3333, 0.2465], ["H", 0.1667, 0.6667, 0.2711], ["H", 0.3333, 0.0, 0.2711], ["H", 0.1667, 0.1667, 0.2711], ["H", 0.3333, 0.5, 0.2711], ["H", 0.5, 0.8333, 0.2711], ["H", 0.5, 0.3333, 0.2711], ["H", 0.6667, 0.6667, 0.2711], ["H", 0.8333, 0.0, 0.2711], ["H", 0.6667, 0.1667, 0.2711], ["H", 0.8333, 0.5, 0.2711], ["H", 0.0, 0.8333, 0.2711], ["H", 0.0, 0.3333, 0.2711], ["Ti", 0.6271, 0.607, 0.811], ["O", 0.8284, 0.6929, 0.67], ["O", 0.8779, 0.4275, 0.8393], ["O", 0.1786, 0.8304, 0.6699], ["O", 0.6299, 0.0144, 0.9047], ["Ti", 0.937, 0.8338, 0.7014], ["Zr", 0.6829, 0.2201, 0.9284], ["N", 0.174, 0.8299, 0.9605], ["O", 0.5328, 0.8734, 0.8503], ["O", 0.4669, 0.1357, 0.9045], ["O", 0.0067, 0.6462, 0.9033], ["O", 0.5071, 0.6068, 0.8382], ["Zr", 0.1493, 0.2275, 0.866], ["O", 0.6366, 0.2618, 0.7287], ["O", 0.6073, 0.4273, 0.835], ["O", 0.4582, 0.5024, 0.7832], ["Zr", 0.8175, 0.4778, 0.7462], ["O", 0.1342, 0.6378, 0.8516], ["O", 0.146, 0.9725, 0.9068], ["O", 0.8837, 0.0766, 0.7865], ["O", 0.5373, 0.919, 0.7843], ["O", 0.5241, 0.9516, 0.7257], ["O", 0.6586, 0.3117, 0.6693], ["O", 0.4985, 0.0127, 0.9613], ["O", 0.5372, 0.1949, 0.7895], ["Ti", 0.0684, 0.4057, 0.6991], ["O", 0.3584, 0.3729, 0.7278], ["O", 0.884, 0.32, 0.9034], ["O", 0.0911, 0.3718, 0.8509], ["O", 0.8401, 0.1752, 0.669], ["O", 0.0058, 0.6144, 0.7771], ["Ti", 0.0045, 0.3215, 0.9388], ["Zr", 0.0553, 0.5009, 0.8076], ["Zr", 0.6042, 0.662, 0.7001], ["O", 0.6569, 0.5123, 0.7217], ["Ti", 0.6564, 0.8875, 0.7548], ["O", 0.3709, 0.1561, 0.7323], ["Zr", 0.5133, 0.3334, 0.877], ["O", 0.7773, 0.7716, 0.8348], ["O", 0.208, 0.553, 0.7208], ["Ti", 0.5084, 0.0172, 0.8714], ["N", 0.5009, 0.0022, 0.671], ["Ti", 0.0877, 0.804, 0.7571], ["O", 0.1585, 0.4991, 0.9094], ["O", 0.3226, 0.1408, 0.9616], ["Ti", 0.0193, 0.461, 0.8769], ["O", 0.8258, 0.6549, 0.9609], ["O", 0.2719, 0.1719, 0.7924], ["Ti", 0.2168, 0.0239, 0.8231], ["Ti", 0.9002, 0.9311, 0.8073], ["Ti", 0.3915, 0.8278, 0.8147], ["N", 0.8363, 0.192, 0.9589], ["Ti", 0.6975, 0.3292, 0.816], ["O", 0.6942, 0.3935, 0.9039], ["Zr", 0.3114, 0.5405, 0.7598], ["O", 0.1105, 0.3828, 0.7781], ["N", 0.2874, 0.6501, 0.7971], ["O", 0.2869, 0.9184, 0.7953], ["O", 0.9096, 0.363, 0.7254], ["Ti", 0.9274, 0.2275, 0.76], ["O", 0.3334, 0.1882, 0.6706], ["Zr", 0.6808, 0.1337, 0.6988], ["O", 0.0183, 0.4931, 0.669], ["Zr", 0.6347, 0.7464, 0.8726], ["O", 0.017, 0.5009, 0.961], ["Zr", 0.4328, 0.019, 0.7575], ["O", 0.6042, 0.1893, 0.8507], ["O", 0.6525, 0.8393, 0.9625], ["N", 0.173, 0.3447, 0.9588], ["O", 0.7103, 0.7894, 0.7822], ["O", 0.0753, 0.8613, 0.8471], ["Zr", 0.3375, 0.8222, 0.6949], ["O", 0.3432, 0.67, 0.6684], ["N", 0.8233, 0.8185, 0.9026], ["O", 0.6115, 0.5566, 0.8895], ["O", 0.9876, 0.9892, 0.9616], ["N", 0.2504, 0.8447, 0.7374], ["O", 0.0379, 0.0692, 0.8353], ["O", 0.3319, 0.9359, 0.8496], ["O", 0.513, 0.4904, 0.6689], ["O", 0.7847, 0.8292, 0.7205], ["Zr", 0.7955, 0.6152, 0.9166], ["O", 0.1579, 0.3221, 0.6709], ["Ti", 0.9804, 0.9786, 0.92], ["O", 0.6461, 0.8117, 0.6683], ["O", 0.0825, 0.9685, 0.7271], ["Zr", 0.345, 0.484, 0.9295], ["O", 0.3099, 0.1777, 0.8519], ["O", 0.4895, 0.5024, 0.9608], ["O", 0.329, 0.6705, 0.9606], ["O", 0.3346, 0.3493, 0.8951], ["Ti", 0.1643, 0.6853, 0.9355], ["Zr", 0.4418, 0.3119, 0.7705], ["O", 0.8429, 0.33, 0.7837], ["Zr", 0.1798, 0.1672, 0.7068], ["O", 0.5067, 0.7076, 0.7359], ["Ti", 0.2958, 0.9997, 0.9331], ["O", 0.7738, 0.0748, 0.7362], ["O", 0.6913, 0.4699, 0.7832], ["O", 0.4759, 0.6884, 0.9068], ["O", 0.0177, 0.0013, 0.6715], ["N", 0.3074, 0.8344, 0.9097], ["O", 0.0569, 0.2384, 0.7261], ["Ti", 0.1536, 0.7968, 0.8733], ["O", 0.0219, 0.1574, 0.9035], ["Zr", 0.5164, 0.3227, 0.7], ["Zr", 0.5123, 0.8513, 0.935], ["O", 0.6623, 0.3277, 0.9629], ["O", 0.0324, 0.9016, 0.7892], ["O", 0.9432, 0.688, 0.7275]]}, "definitions": "The barrier for holes is the channel's valence edge less the insulator's, and that for electrons is the insulator's conduction edge less the channel's. By our own rule, the glass's valence edge passes over one filled level for every 20 anions, which in oxides usually puts it 0.2 to 0.7 eV under the highest, and with nitrogen can put it further. Its conduction edge passes over up to as many empty levels that are spread over fewer than ten atoms.", "run_times": ["r²SCAN and HSE06 on the channel's crystal (8 atoms): 8 s on 16 vCPUs (Intel Xeon).", "melt, quench and vibrations of the glass with PET-MAD, 6 runs (99 atoms): 1,446 to 2,014 s each on 4 vCPUs (AMD EPYC).", "r²SCAN relaxation of the glass in the DFT code, 6 runs (99 atoms): 172 to 672 s each on 16 vCPUs (AMD EPYC).", "levels of the glass in the DFT code, once with HSE06 and twice with dielectric-dependent PBE0, 6 runs (99 atoms): 223 to 360 s each on 16 vCPUs (AMD EPYC, Intel Xeon).", "melt and quench of the insulator on the channel with PET-MAD, 10 runs (278 atoms): 1,147 to 1,935 s each on 16 vCPUs (AMD EPYC, Intel Xeon).", "r²SCAN relaxation of the stack in the DFT code, 10 runs (374 atoms): 203 to 492 s each on 16 vCPUs (AMD EPYC)."]}